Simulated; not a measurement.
{"formula": "Fe7Rh", "space_group": "Im-3m", "property": "magnetic moments under pressure", "method": {"name": "r²SCAN, from cells of slightly less and more volume with the shape and atoms relaxed, at 0 K", "program": "dft", "known_error": "In our tests of r²SCAN on three strongly magnetic metals, the net moment's fall with pressure was within 12% of the measured one in two of them, but three times too small in YFe₂, and in 29 crystals whose d ln m/d ln V was 1 or more, another meta-GGA found no magnetic order in half, and typically differed by a factor of two in the rest."}, "notes": ["The remaining notes are on the crystal's structure and ground state.", "r²SCAN puts the magnetic metals Cr, Fe and Co too low in energy beside many of their compounds, so one that has been made can seem unstable, most of all where that element is among its competing phases.", "r²SCAN can give a metal moments that are too large, or that the real one lacks, and can choose the wrong order."], "caution": "Some of these results are doubtful; see the notes after them.", "values": {"log_moment_slope_with_log_volume": 0.41, "hydrostatic_bulk_modulus_GPa": 197}, "structure": {"cell": {"a": 5.794}, "sites": [["Fe", "6b", 0, 0.5, 0.5], ["Fe", "8c", 0.25, 0.25, 0.25], ["Rh", "2a", 0, 0, 0]], "relaxed_in": "r²SCAN", "starting_structure": "a calculated one, made by putting other elements into a structure from the Materials Project or the Crystallography Open Database and relaxing it with the learned potential PET-OMat"}, "ground_state": {"method": "r²SCAN", "program": "dft", "energy_above_hull_meV_per_atom": 7, "magnetic_order": "ferromagnetic"}, "notes_on_the_results": {"notes": ["With 2% less and more volume (steps of 0.02 in ln V), and the shape and atoms relaxed, in the same magnetic order, the pressure changes by +4.11 and −3.77 GPa, which is a bulk modulus of 197 GPa.", "The integral of the spin density's size, which is 2.79 μB per atom, changes by −0.84% when squeezed and by +0.79% when stretched, so d ln m/d ln V is 0.41. The net moment changes by −0.098 and +0.095 μB per formula unit.", "Its elastic constants didn't settle whether the structure is mechanically stable, and these results are for it with its symmetry kept.", "The remaining notes are on the crystal's structure and ground state.", "The ground state leaves out spin–orbit coupling, which is strong on Rh, and can change or remove the moments, and with them the order and any gap."]}, "run_times": {"this_property": ["r²SCAN relaxation in a fixed cell, 3 runs (8 atoms, 10×10×10 k-mesh, spin-polarised, 1 step): 8 to 9 s each on 16 vCPUs (AMD EPYC), summing to 25 s."]}}